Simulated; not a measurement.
{"series": "on α-cristobalite SiO₂(101) with 4.9 single silanols per nm²: first a precursor of Al binds at O–H and loses Me as CH₄; and in this step the grafted group loses Me as CH₄ to another O–H", "what_changes": "the rest of the precursor", "about": "These values are gathered from the members' own records, and the series may have further members that aren't given here. A pair of members is compared in the methods that have both. The methods disagree on it if two put it in opposite orders, each by more than any stated margin, and it's otherwise too close to tell if one is within that margin. Signs are counted likewise. A percentage is null where the mean size is within the margin. Agreement between methods doesn't show that they're right.", "quantities": [{"quantity": "the barrier from the lowest earlier minimum on the surface to the saddle, in eV", "methods_and_checks": ["Plane-wave PAW DFT on slabs in VASP 6.6.1, with no zero-point terms. A learned potential proposed the structures, r²SCAN+rVV10 converged them, and any other method is a single point on those. This sort of step missed our check against measurements. Against 4 measured apparent activation energies, of silanes with silica's OH and of water with Al–CH₃, with zero-point terms added, r²SCAN+rVV10 was off by 0.27 eV on average (31% of their mean size), and too low in 2. On the same structures the error was 0.26 eV (30%) in HSE06-D3(BJ), 0.28 eV (33%) in rev-vdW-DF2, 0.48 eV (56%) in RPBE. Of 5 differences over 0.3 eV between those cases, r²SCAN+rVV10 had the right sign in 3, and was off by 0.45 eV (55%) on average. One reference was measured in supercritical CO₂, and one is our slope through two measured rates. No barrier of a metal precursor, or on a nitride, was checked. As a rough test of energies, one molecule's ligand exchanges in r²SCAN+rVV10 released this share of a whole cycle's measured heat, which includes the film's condensation: 72% for Al₂O₃. These checks, and any counts of repeated searches, are from calculations in our DFT code, another code. On our DFT code's structures for 81 cases, VASP's barriers and energies differed from that code's by a mean 0.016 eV in r²SCAN+rVV10 (1.4% of their mean size), by 0.009 eV or less in HSE06-D3(BJ) and RPBE (under 1%), and by 0.031 eV in rev-vdW-DF2 (3%). In the 38 quickest of 64 cases that were repeated whole, r²SCAN+rVV10's values differed by a median 0.013 eV (1%). But three of those searches ended with another path or site, and had values up to fourfold, or 1.5 eV, apart. RPBE has no dispersion term, so can put a state that dispersion binds, as it does a large adsorbed molecule, far too high. The methods' agreement is therefore also counted without it. A value “on a cluster” is a hybrid's on the slab, corrected to the named method on a cluster that is cut from it, and so isn't independent of that hybrid's."], "members": [{"member": "AlMe₂(OiPr) monomer", "r²SCAN+rVV10": 0.8, "CCSD(T) on a cluster": 0.97, "HSE06-D3(BJ)": 0.84, "rev-vdW-DF2": 0.82, "RPBE": 0.79, "ωB97M-V on a cluster": 0.92}, {"member": "AlMe₃ monomer", "r²SCAN+rVV10": 0.58, "CCSD(T) on a cluster": 0.75, "HSE06-D3(BJ)": 0.61, "rev-vdW-DF2": 0.56, "RPBE": 0.56, "ωB97M-V on a cluster": 0.72}], "agreement": {"margin": 0.03, "all methods but CCSD(T) on a cluster and RPBE and ωB97M-V on a cluster": {"on_each_member's_sign": {"agree": 2, "disagree": 0}, "on_each_pair's_order": {"agree": 1, "disagree": 0}}, "all methods": {"on_each_member's_sign": {"agree": 2, "disagree": 0}, "on_each_pair's_order": {"agree": 1, "disagree": 0}}, "HSE06-D3(BJ) against r²SCAN+rVV10": {"on_each_member's_sign": {"agree": 2, "disagree": 0}, "on_each_pair's_order": {"agree": 1, "disagree": 0}, "mean_difference": 0.035, "mean_absolute_difference_as_percent_of_the_mean_size": 5.1, "mean_absolute_difference_in_changes_between_members_as_percent_of_their_mean_size": 4.5}, "rev-vdW-DF2 against r²SCAN+rVV10": {"on_each_member's_sign": {"agree": 2, "disagree": 0}, "on_each_pair's_order": {"agree": 1, "disagree": 0}, "mean_difference": 0.0, "mean_absolute_difference_as_percent_of_the_mean_size": 2.9, "mean_absolute_difference_in_changes_between_members_as_percent_of_their_mean_size": 18.2}, "CCSD(T) on a cluster against r²SCAN+rVV10": {"on_each_member's_sign": {"agree": 2, "disagree": 0}, "on_each_pair's_order": {"agree": 1, "disagree": 0}, "mean_difference": 0.17, "mean_absolute_difference_as_percent_of_the_mean_size": 24.6, "mean_absolute_difference_in_changes_between_members_as_percent_of_their_mean_size": 0.0}, "RPBE against r²SCAN+rVV10": {"on_each_member's_sign": {"agree": 2, "disagree": 0}, "on_each_pair's_order": {"agree": 1, "disagree": 0}, "mean_difference": -0.015, "mean_absolute_difference_as_percent_of_the_mean_size": 2.2, "mean_absolute_difference_in_changes_between_members_as_percent_of_their_mean_size": 4.5}, "ωB97M-V on a cluster against r²SCAN+rVV10": {"on_each_member's_sign": {"agree": 2, "disagree": 0}, "on_each_pair's_order": {"agree": 1, "disagree": 0}, "mean_difference": 0.13, "mean_absolute_difference_as_percent_of_the_mean_size": 18.8, "mean_absolute_difference_in_changes_between_members_as_percent_of_their_mean_size": 9.1}}}, {"quantity": "the largest rise on the whole way from the reactants to the products, any desorption included, in eV", "methods_and_checks": ["Plane-wave PAW DFT on slabs in VASP 6.6.1, with no zero-point terms. A learned potential proposed the structures, r²SCAN+rVV10 converged them, and any other method is a single point on those. This sort of step missed our check against measurements. Against 4 measured apparent activation energies, of silanes with silica's OH and of water with Al–CH₃, with zero-point terms added, r²SCAN+rVV10 was off by 0.27 eV on average (31% of their mean size), and too low in 2. On the same structures the error was 0.26 eV (30%) in HSE06-D3(BJ), 0.28 eV (33%) in rev-vdW-DF2, 0.48 eV (56%) in RPBE. Of 5 differences over 0.3 eV between those cases, r²SCAN+rVV10 had the right sign in 3, and was off by 0.45 eV (55%) on average. One reference was measured in supercritical CO₂, and one is our slope through two measured rates. No barrier of a metal precursor, or on a nitride, was checked. As a rough test of energies, one molecule's ligand exchanges in r²SCAN+rVV10 released this share of a whole cycle's measured heat, which includes the film's condensation: 72% for Al₂O₃. These checks, and any counts of repeated searches, are from calculations in our DFT code, another code. On our DFT code's structures for 81 cases, VASP's barriers and energies differed from that code's by a mean 0.016 eV in r²SCAN+rVV10 (1.4% of their mean size), by 0.009 eV or less in HSE06-D3(BJ) and RPBE (under 1%), and by 0.031 eV in rev-vdW-DF2 (3%). In the 38 quickest of 64 cases that were repeated whole, r²SCAN+rVV10's values differed by a median 0.013 eV (1%). But three of those searches ended with another path or site, and had values up to fourfold, or 1.5 eV, apart. RPBE has no dispersion term, so can put a state that dispersion binds, as it does a large adsorbed molecule, far too high. The methods' agreement is therefore also counted without it. A value “on a cluster” is a hybrid's on the slab, corrected to the named method on a cluster that is cut from it, and so isn't independent of that hybrid's."], "members": [{"member": "AlMe₂(OiPr) monomer", "r²SCAN+rVV10": 0.8, "CCSD(T) on a cluster": 0.97, "HSE06-D3(BJ)": 0.84, "rev-vdW-DF2": 0.82, "RPBE": 0.79, "ωB97M-V on a cluster": 0.92}, {"member": "AlMe₃ monomer", "r²SCAN+rVV10": 0.58, "CCSD(T) on a cluster": 0.75, "HSE06-D3(BJ)": 0.61, "rev-vdW-DF2": 0.56, "RPBE": 0.56, "ωB97M-V on a cluster": 0.72}], "agreement": {"margin": 0.03, "all methods but CCSD(T) on a cluster and RPBE and ωB97M-V on a cluster": {"on_each_member's_sign": {"agree": 2, "disagree": 0}, "on_each_pair's_order": {"agree": 1, "disagree": 0}}, "all methods": {"on_each_member's_sign": {"agree": 2, "disagree": 0}, "on_each_pair's_order": {"agree": 1, "disagree": 0}}, "HSE06-D3(BJ) against r²SCAN+rVV10": {"on_each_member's_sign": {"agree": 2, "disagree": 0}, "on_each_pair's_order": {"agree": 1, "disagree": 0}, "mean_difference": 0.035, "mean_absolute_difference_as_percent_of_the_mean_size": 5.1, "mean_absolute_difference_in_changes_between_members_as_percent_of_their_mean_size": 4.5}, "rev-vdW-DF2 against r²SCAN+rVV10": {"on_each_member's_sign": {"agree": 2, "disagree": 0}, "on_each_pair's_order": {"agree": 1, "disagree": 0}, "mean_difference": 0.0, "mean_absolute_difference_as_percent_of_the_mean_size": 2.9, "mean_absolute_difference_in_changes_between_members_as_percent_of_their_mean_size": 18.2}, "CCSD(T) on a cluster against r²SCAN+rVV10": {"on_each_member's_sign": {"agree": 2, "disagree": 0}, "on_each_pair's_order": {"agree": 1, "disagree": 0}, "mean_difference": 0.17, "mean_absolute_difference_as_percent_of_the_mean_size": 24.6, "mean_absolute_difference_in_changes_between_members_as_percent_of_their_mean_size": 0.0}, "RPBE against r²SCAN+rVV10": {"on_each_member's_sign": {"agree": 2, "disagree": 0}, "on_each_pair's_order": {"agree": 1, "disagree": 0}, "mean_difference": -0.015, "mean_absolute_difference_as_percent_of_the_mean_size": 2.2, "mean_absolute_difference_in_changes_between_members_as_percent_of_their_mean_size": 4.5}, "ωB97M-V on a cluster against r²SCAN+rVV10": {"on_each_member's_sign": {"agree": 2, "disagree": 0}, "on_each_pair's_order": {"agree": 1, "disagree": 0}, "mean_difference": 0.13, "mean_absolute_difference_as_percent_of_the_mean_size": 18.8, "mean_absolute_difference_in_changes_between_members_as_percent_of_their_mean_size": 9.1}}}, {"quantity": "the reaction energy, in eV", "methods_and_checks": ["Plane-wave PAW DFT on slabs in VASP 6.6.1, with no zero-point terms. A learned potential proposed the structures, r²SCAN+rVV10 converged them, and any other method is a single point on those. This sort of step missed our check against measurements. Against 4 measured apparent activation energies, of silanes with silica's OH and of water with Al–CH₃, with zero-point terms added, r²SCAN+rVV10 was off by 0.27 eV on average (31% of their mean size), and too low in 2. On the same structures the error was 0.26 eV (30%) in HSE06-D3(BJ), 0.28 eV (33%) in rev-vdW-DF2, 0.48 eV (56%) in RPBE. Of 5 differences over 0.3 eV between those cases, r²SCAN+rVV10 had the right sign in 3, and was off by 0.45 eV (55%) on average. One reference was measured in supercritical CO₂, and one is our slope through two measured rates. No barrier of a metal precursor, or on a nitride, was checked. As a rough test of energies, one molecule's ligand exchanges in r²SCAN+rVV10 released this share of a whole cycle's measured heat, which includes the film's condensation: 72% for Al₂O₃. These checks, and any counts of repeated searches, are from calculations in our DFT code, another code. On our DFT code's structures for 81 cases, VASP's barriers and energies differed from that code's by a mean 0.016 eV in r²SCAN+rVV10 (1.4% of their mean size), by 0.009 eV or less in HSE06-D3(BJ) and RPBE (under 1%), and by 0.031 eV in rev-vdW-DF2 (3%). In the 38 quickest of 64 cases that were repeated whole, r²SCAN+rVV10's values differed by a median 0.013 eV (1%). But three of those searches ended with another path or site, and had values up to fourfold, or 1.5 eV, apart. RPBE has no dispersion term, so can put a state that dispersion binds, as it does a large adsorbed molecule, far too high. The methods' agreement is therefore also counted without it. A value “on a cluster” is a hybrid's on the slab, corrected to the named method on a cluster that is cut from it, and so isn't independent of that hybrid's."], "members": [{"member": "AlMe₂(OiPr) monomer", "r²SCAN+rVV10": -0.54, "CCSD(T) on a cluster": -0.59, "HSE06-D3(BJ)": -0.48, "rev-vdW-DF2": -0.51, "RPBE": -0.82, "ωB97M-V on a cluster": -0.55}, {"member": "AlMe₃ monomer", "note": "In RPBE another of its products lies lower.", "r²SCAN+rVV10": -0.82, "HSE06-D3(BJ)": -0.76, "rev-vdW-DF2": -0.87, "RPBE": -1.09}], "agreement": {"margin": 0.03, "all methods but CCSD(T) on a cluster and RPBE and ωB97M-V on a cluster": {"on_each_member's_sign": {"agree": 2, "disagree": 0}, "on_each_pair's_order": {"agree": 1, "disagree": 0}}, "all methods": {"on_each_member's_sign": {"agree": 2, "disagree": 0}, "on_each_pair's_order": {"agree": 1, "disagree": 0}}, "HSE06-D3(BJ) against r²SCAN+rVV10": {"on_each_member's_sign": {"agree": 2, "disagree": 0}, "on_each_pair's_order": {"agree": 1, "disagree": 0}, "mean_difference": 0.06, "mean_absolute_difference_as_percent_of_the_mean_size": 8.8, "mean_absolute_difference_in_changes_between_members_as_percent_of_their_mean_size": 0.0}, "rev-vdW-DF2 against r²SCAN+rVV10": {"on_each_member's_sign": {"agree": 2, "disagree": 0}, "on_each_pair's_order": {"agree": 1, "disagree": 0}, "mean_difference": -0.01, "mean_absolute_difference_as_percent_of_the_mean_size": 5.9, "mean_absolute_difference_in_changes_between_members_as_percent_of_their_mean_size": 28.6}, "RPBE against r²SCAN+rVV10": {"on_each_member's_sign": {"agree": 2, "disagree": 0}, "on_each_pair's_order": {"agree": 1, "disagree": 0}, "mean_difference": -0.275, "mean_absolute_difference_as_percent_of_the_mean_size": 40.4, "mean_absolute_difference_in_changes_between_members_as_percent_of_their_mean_size": 3.6}}}]}